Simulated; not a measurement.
{"film": "Ni", "face": "Ni(111)", "precursor": "Ni(iPr-dad)2", "co_reactants": ["O2"], "abbreviations": {"iPr-dad": "1,4-diisopropyl-1,4-diazabutadiene, C8H16N2"}, "about": "A calculated cycle of thermal atomic layer deposition (ALD), in growth on one face of the film itself, so it says nothing of nucleation on another material. Its values are calculated, and use a measurement only where they say so. The precursor and the process may never have been tried, and volatility wasn't calculated. * marks an adsorbed species, (g) a gas and (s) a solid. Formulas show which atoms are joined, and no multiple bonds.", "caveat": "In rev-vdW-DF2's tests of this slab with Cl, CO and an adatom, a finer k-mesh than the energies' moved an energy of adsorption by up to 0.01 eV (0.8%), a wider cell (where the site was the same) by 0.007 eV (0.4%), and more held layers by 0.01 eV (0.6%), where the percentages are of those energies' mean size. r²SCAN+rVV10 makes the clean slab a stronger magnet than rev-vdW-DF2 does (0.81 μB an atom against 0.65), and can stand apart on it: counted from CH₄ and H₂, it puts a C atom 0.48 eV higher, against at most 0.13 on the pure metals without spin.", "series": ["Thermal ALD on Ni(111) with O2, in which the metal's precursor changes", "Thermal ALD on Ni(111) from Ni(iPr-dad)2, in which the co-reactant changes", "Thermal ALD from Ni(iPr-dad)2 and O2, in which the film or its face changes"], "conditions": "Ni(iPr-dad)2 at 10 Pa for 2 s, then O2 at 100 Pa for 10 s, each followed by 5 s in vacuum.", "method": {"slab": "The slab was cut from the crystal at rev-vdW-DF2's lattice (a = 3.497 Å), and is 6.1 Å thick, with its lowest 50% of atoms held. It's a magnet in rev-vdW-DF2, with up to 0.7 μB on an atom, and the learned potentials that proposed its structures take no spin.", "dft": "Plane-wave PAW DFT in our DFT code. Each adsorbed fragment and each step was calculated alone on a slab about 11 to 14 Å wide. Learned potentials proposed poses and paths, and rev-vdW-DF2 gave the structures and the adsorbates' harmonic vibrations. r²SCAN+rVV10, optB88-vdW and RPBE are single points on those. optB88-vdW is close kin to rev-vdW-DF2, so their agreement shows little. RPBE has no dispersion, and can leave a molecule unbound on those structures, which acts as a false barrier to its landing, so its kinetics means little for bulky precursors.", "network": "The steps were listed by rule: the loss of each ligand, the scissions of small fragments, chosen transfers of H and of ligands, and the ways to volatile products. A step outside that list may be faster. A metal complex or silane that any of our cycles doses is taken only in the pose in which it lands, even where a step makes it on the face. Some have a form that is lower by 0.2 to about 2 eV, so such a step can be far too slow. A larger ligand breaks down only by the one or two routes that a rough search with the learned potential PET-MAD found easiest, and takes H in one order. That choice matters: for one Ru precursor, adding other cycles' carbon fragments cut the growth 7 to 600 times, and the precursor's own deposition thousands of times.", "rates": "Harmonic transition-state theory, on the adsorbates' own modes less a saddle's lowest, with those under 50 cm⁻¹ raised to that, and ideal gases with their full entropy. There's no tunnelling, and equivalent paths count once. Diffusion and a molecule's landing in its adsorbed state are assumed to have no barrier. An atom joins or leaves a solid, with no barrier, as a bare adatom. On a flat face a lone one usually lies well above the solid, so the last ligand may leave more easily at a real step or island. A metal atom can also do so with one of the face's O, as at a kink, and in a further run with one halogen. Either can give etching, which may or may not be real. Where DFT's layers of a compound film's own elements, or of Al or Zn, gather into islands, atoms also pass straight between those and the solids, which can speed etching as well as growth, though a step's values are a lone adatom's. Other atoms first have to leave theirs.", "simulation": "Our own mean-field rate equations, with 15 sites a nm² and nothing fitted to measurements, ran from the clean face for up to 100 cycles. Residues can go on building up for thousands, so even a growth that isn't marked as still changing may later fall, or stop. By-products never return, one with a metal, Si or B but no C or H leaves no faster than its vapour pressure in that functional allows (where it isn't also a reactant, and the calculated solids and 100 Pa of O2 can make it up; RPBE's is often many powers of ten above the others', and can give false etching), and the face keeps its structure. In a cycle, residues stay on top and block the face, and a solid that their chemical potentials favour is only noted. The precursor was also run by itself, on the steps that all its cycles on this face share, and once more with its metal's carbides, nitrides, oxides and phosphides free to grow and one atomic layer of the film within reach. Any carbon of its own can also become graphite, with no barrier, in a third such run, and in no other. In those three its own O, and its N except on a nitride, are crowded as its other fragments are. No other solid has a surface of its own, so the model can miss the growth of an oxide that ends a real window. The cycles ended sooner only where they repeated exactly, or were very slow to integrate. Any others are marked as still changing if their deposit varied by over 5% plus 0.005 atoms a nm² in the last 30, unless they swing. A swing's mean can depend on the time steps. Bare foreign adatoms that are under 1e-20 a site name no solid, unless the face also holds islands of them, or bare carbon chains.", "crowding": "A fragment's binding weakens as in DFT's layers of it, or of one with the same two or more atoms other than H, and steeply beyond the densest, which a small cell can make too sharp for a large ligand. Any other, and NH3, is raised by the layer's spreading pressure times its van der Waals footprint, and if it's volatile by at most its binding. Any attraction in DFT's layers is left out, unless single atoms gather into islands. A gas with a calculated vapour pressure counts as volatile above 1e-4 Pa, a sharp switch that can itself start or stop the growth. Only this cycle's own layers lend their curves, so another cycle on this face may crowd the same fragment differently. A molecule that may lie on top of the layer takes almost no room, so one that evaporates slowly can pile up past a layer. A metal complex's saddle is raised as its reactants are, and any other by the mean of its two sides. There are no hydrogen bonds between unlike species, so NH3 and H2O are hindered too much. In 5678 of our rev-vdW-DF2 calculations of a fragment or a saddle in a layer of another, made after this rule was chosen, the mean rise was 0.52 eV, and 0.80 eV by this rule, whose mean error was 0.50 eV (77% of the rises' mean size). 40% of those layers were of O, CO, Cl or F, and 75% on pure metals. A full layer can jam, since a step's products need their whole size in it, which can give a false lack of growth. Growth can be very sensitive to those sizes: making one residue 7% smaller cut one cycle's a hundredfold, and giving fragments that differ only in H their own sizes, in place of one, moved some onsets by over 200 K, in several functionals alike. The model also assumes that H crowds only H, that bare metal atoms crowd only each other, that a co-reactant's own O, N, halogen, Si, B, Al or Zn species crowd only each other (but for O beside a halide or oxide precursor), and that all the rest crowd each other. In DFT's layers those groups do crowd each other. The assumption stands in for a real layer's defects and for reactions on top of it, so the groups' amounts can add up to more than a real face holds. One further run has a single group. Where a layer was calculated in two cells, and its lone fragment binds more strongly in the wider one than in the narrower, that gain is left out, as is any smaller repulsion."}, "checks_against_measurements": ["This model missed our pass mark against published processes (70% of each outcome right, and temperatures within 50 K, better than guessing their median and 75% in order). So did an earlier version, whose cases guided its changes. It ran at its own doses, on flat faces, and is fitted to no case, but wasn't built blind to any. Growth counted, self-limited or not, at any temperature that the paper tried, unless one foreign solid stayed favoured. The figures are rev-vdW-DF2's. Its new cases are too few for a pass. Of 6 processes that grew the metal, it grew it in 3, but all of those are just old cases with one more dose. In 6 that grew an oxide or a nitride, it grew no metal, but nothing else either. For 7 precursors, its temperatures of decomposition were a mean 219 K from the published ones (42% of the absolute temperature; +162 K with its sign), or 120 K (23%; +40 K) if their carbon can become graphite, against 85 K for guessing their median. Many of the published ones are only upper bounds, and one is disputed. On the old cases, which are no test of the changes, it grew the metal in 19 of the 24 that did (RPBE in 4, and rev-vdW-DF2 in 2 if every adsorbate crowds every other), and wrongly in 3 of the 11 that didn't. It was off by 78 K (16%; +58 K) in 18 lowest reported temperatures of growth, against 47 K for guessing, and by 267 K (50%; +255 K) in 8 of decomposition, or 126 K (24%; +37 K) with graphite, against 86 K. Temperatures outside 50 to 650 °C count as those ends, and without graphite 9 of the 15 precursors didn't decompose below 650 °C. Most of the processes that grew the metal burn the ligands of Ru, Rh or Ir, and none confirms the model's growth from a chloride, or of a silicide or an aluminide.", "The model also missed our pass mark on published processes for Co, Cu, Ni, Pt, W and four nitrides, with no silicide or aluminide among them. They were listed beforehand, but the model was then changed after runs on closely related cycles, and a few weren't calculated. In rev-vdW-DF2 it grew the metal in 13 of 15 that did (7 if every adsorbate crowds every other, and 4 in RPBE), though two of those were only a Cu precursor's own decomposition. The count stayed at 13 until more of nitrogen's steps were added, which made it 14, but that came after these results had been seen, so the gain is no test. It grew the metal in just 2 of 12 more that had been set aside as poorer tests. It grew a conducting nitride in 2 of 10 that did, and only from 450 °C. Of 28 that gave an oxide, another nitride or nothing, it wrongly grew the conductor in 11 (4 with that crowding), and nothing in 14. With O₂ or O₃ as the only co-reactant, all 12 processes of Co, Cu, Ni and W really gave oxides, but it gave the metal in 7. It was off by a mean 122 K (23% of the absolute temperature; +89 K with its sign) in 11 lowest reported temperatures of growth, most of all on the nitrides, against 79 K for guessing their median. In 11 temperatures of decomposition, many only bounds and none on Cu or Ni, it was off by 264 K (51%; +264 K), or 135 K (26%; +84 K) with graphite, against 66 K. Those figures count as 650 °C the 2 that didn't grow below that, and the 7 that didn't decompose (1 with graphite).", "Against the tabulated enthalpies of 26 whole reactions of 12 precursors (halides, carbonyls and RuO₄), for each molecule of precursor, the mean absolute error was 1.57 eV (47% of the mean size) in rev-vdW-DF2, 1.59 (47%) in r²SCAN+rVV10, 1.94 (57%) in optB88-vdW and 1.76 (52%) in RPBE. Every one was too far uphill in every method, so the methods' spread doesn't show this error. VASP repeated three of them in all but RPBE, and was a further 0.05 to 0.36 eV uphill (2% to 13% of the error). In rev-vdW-DF2, 93 differences between them of over 0.3 eV (5.1 on average) were 15% off, and 95% had the right sign. So rev-vdW-DF2 missed our pass mark (0.5 eV and 15%). For 3 that burn two precursors' ligands, the mean absolute error was 5.53 eV (8.9% of the mean size) in rev-vdW-DF2, 4.46 (7.1%) in r²SCAN+rVV10, 5.67 (9.1%) in optB88-vdW and 4.88 (7.8%) in RPBE. So rev-vdW-DF2 missed our pass mark (the same).", "Against 15 barriers of small molecules on Ru, Rh, Ir and NiAl, derived from measurements (three are those of functionals that match molecular beams, one of them RPBE), the mean absolute error was 0.41 eV (46% of the mean size) in rev-vdW-DF2, 0.50 (55%) in r²SCAN+rVV10, 0.35 (39%) in optB88-vdW and 0.16 (18%) in RPBE. On average rev-vdW-DF2 put the 7 from the gas 0.56 eV (77%) too low, the 5 splittings on the surface 0.29 eV (31%) too low and the 3 recombinations 0.28 eV (22%) too high. In rev-vdW-DF2, 29 differences between them of over 0.2 eV (0.87 on average) were 58% off, and 86% had the right sign. So rev-vdW-DF2 missed our pass mark (0.2 eV and 25%, with differences under 50% off and 85% right in sign). RPBE met it. Trends between faces are barely tested. No measured case had a halogen, a precursor or a large ligand, or was on Mo or a silicide.", "Against 9 binding energies of H, O and small molecules on Ru, Rh and Ir, derived from measurements, the mean absolute error was 0.33 eV (29% of the mean size) in rev-vdW-DF2, 0.49 (43%) in r²SCAN+rVV10, 0.33 (29%) in optB88-vdW and 0.29 (25%) in RPBE. In rev-vdW-DF2, all of them were too strong. RPBE's error is mostly that of NH₃ and two alkanes, which it binds too weakly or not at all. In rev-vdW-DF2, 7 differences between them of over 0.2 eV (0.61 on average) were 25% off, and 100% had the right sign. So rev-vdW-DF2 missed our pass mark (0.2 eV and 25%, with differences under 50% off and 85% right in sign). Trends between faces are barely tested. No measured case had a halogen, a precursor or a large ligand, or was on Mo or a compound."], "this_network": {"fragments": 112, "steps": {"with a saddle": 203, "left out for want of a value": 1}, "layers": 17, "left_out": ["Ni(iPr-dad)2* + O* → Ni(iPr-dad)* + CH3CH(CH3)NCH(O)CHNCH(CH3)CH3*"]}, "how_steps_are_given": "Each functional's list is the reaction energy and the barrier (electronic, in eV), and log10 of the rate constant per second at 200, 300 and 400 °C. All are for the bare face, and count from reactants that lie apart, so crowding changes them. A rate is the constant times each reactant's coverage, and a landing's is for one site at its dose's pressure. The bonds and the prefactor are rev-vdW-DF2's, and the prefactor goes with the electronic barrier at 300 °C. The lists of fastest steps rank only scissions, chosen transfers and desorption, and not additions or most other reverse steps, which may be faster.", "cycle": {"simulation": "rev-vdW-DF2's at 325 °C", "outcome": "self-limited growth", "its last cycle's balance for each Ni atom, to two figures, without traces but with side reactions, which an endless supply of gas can make huge": "Ni(iPr-dad)2(g) + 14 O2(g) → Ni(s) + 0.13 CH3CN(g) + 11 CO2(g) + 3.9 HCN(g) + 0.47 CO(g) + 9.8 H2(g) + 4 H2O(g)", "route": "One closed route along that cycle's net flows, for one unit of Ni. Others run beside it, so its net reaction needn't be the balance.", "net": {"reaction": "Ni(iPr-dad)2(g) + 25/2 O2(g) → Ni(s) + 12 CO2(g) + 4 HCN(g) + 13 H2(g) + H2O(g)", "electronic energy, and free energy at 200, 300 and 400 °C with each gas at 1 bar, in eV": {"rev-vdW-DF2": [-39.74, -52.68, -54.84, -57.04], "r²SCAN+rVV10": [-37.74, -50.68, -52.84, -55.04], "optB88-vdW": [-40.18, -53.12, -55.28, -57.48], "RPBE": [-41.49, -54.43, -56.59, -58.79]}, "agreement": "The functionals agree on the sign at 300 °C, where they differ by up to 3.75 eV, or 7% of its mean size.", "by_other_methods": {"about": "Enthalpy at 298 K, partly from measurement. The gases and the solid's free atoms are in each method, in Gaussians, with rev-vdW-DF2's vibrations. The atoms condense by their elements' measured enthalpies of sublimation (CRC Handbook, 2000), and a compound forms from its elements in rev-vdW-DF2. It has no spin–orbit coupling, whose lowering of a heavy atom would put deposition further downhill. No rate or simulation uses it. Against the tabulated enthalpies of 12 reductions of gaseous halides and oxides by H₂, the mean absolute error was 0.46 eV (20% of the mean size) in ωB97M-V, 0.55 (23%) in ωB97M(2) and 0.35 (15%) in CCSD(T). So ωB97M-V missed our pass mark (0.5 eV and 15%). On the 26 reactions by which the slabs' methods were checked, the mean absolute error was 0.72 eV (21% of the mean size) in ωB97M-V, 0.85 (25%) in ωB97M(2) and 0.32 (9.4%) in CCSD(T). On the 3 that burn ligands, the mean absolute error was 1.68 eV (2.7% of the mean size) in ωB97M-V, 1.68 (2.7%) in ωB97M(2) and 0.32 (2.1%) in CCSD(T) (on the 1 that gave a value). No scored case had Rh or Ir. The double hybrid ωB97M(2) can break down on Ni and Co complexes: it gives 4.0 eV for Ni(CO)4 → Ni + 4 CO, over twice CCSD(T)'s 1.9. No scored case had Co.", "enthalpy_at_25_°C_eV": {"ωB97M-V": -44.39, "ωB97M(2)": -44.72}}}, "doses": [{"dose": "Ni(iPr-dad)2", "sum": "Ni(iPr-dad)2(g) + 2 CN* → Ni(s) + 2 CCHNCC* + 4 HCN(g) + 13 H2(g) + 3 C2*", "steps": [{"step": "Ni(iPr-dad)2(g) → Ni(iPr-dad)2*", "rev-vdW-DF2": [-2.99, 0.0, 3.6, 3.6, 3.6], "r²SCAN+rVV10": [-3.67, 0.0, 3.6, 3.6, 3.6], "optB88-vdW": [-3.04, 0.0, 3.6, 3.6, 3.6], "RPBE": [1.14, 1.14, -17.4, -15.3, -13.7]}, {"step": "Ni(iPr-dad)2* → Ni(CH3CH(CH3)NCHCHNC(CH3)CH3)(iPr-dad)* + H*", "rev-vdW-DF2": [-0.85, 0.75, 7.4, 8.5, 9.3], "r²SCAN+rVV10": [-0.99, 0.53, 9.7, 10.5, 11.0], "optB88-vdW": [-0.72, 0.81, 6.8, 8.0, 8.9], "RPBE": [-0.58, 0.92, 5.6, 7.1, 8.1], "bonds_at_the_saddle": "C–H 1.44 Å", "log10_prefactor": 15.1}, {"step": "Ni(CH3CH(CH3)NCHCHNC(CH3)CH3)(iPr-dad)* → Ni(iPr-dad)* + CH3CH(CH3)NCHCHNC(CH3)CH3*", "rev-vdW-DF2": [-0.05, 1.17, 0.6, 2.8, 4.3], "r²SCAN+rVV10": [0.11, 1.28, -0.6, 1.8, 3.5], "optB88-vdW": [-0.07, 1.09, 1.4, 3.4, 4.9], "RPBE": [-0.7, 1.0, 2.4, 4.3, 5.6], "bonds_at_the_saddle": "Ni–N 2.72 Å", "log10_prefactor": 13.0}, {"step": "Ni(iPr-dad)* → Ni(CH3CH(CH3)NCHCHNC(CH3)CH3)* + H*", "rev-vdW-DF2": [-0.03, 0.56, 8.7, 9.5, 10.0], "r²SCAN+rVV10": [-0.18, 0.53, 9.0, 9.7, 10.3], "optB88-vdW": [0.06, 0.64, 7.8, 8.8, 9.4], "RPBE": [0.08, 0.83, 5.9, 7.1, 8.0], "bonds_at_the_saddle": "C–H 1.60 Å", "log10_prefactor": 14.4}, {"step": "Ni(CH3CH(CH3)NCHCHNC(CH3)CH3)* → Ni* + CH3CH(CH3)NCHCHNC(CH3)CH3*", "note": "Its top is the highest of several saddles.", "rev-vdW-DF2": [0.25, 0.75, 3.7, 5.1, 6.0], "r²SCAN+rVV10": [0.34, 0.92, 1.9, 3.6, 4.7], "optB88-vdW": [0.26, 0.77, 3.5, 4.9, 5.8], "RPBE": [0.25, 1.11, -0.1, 1.9, 3.3], "bonds_at_the_saddle": "Ni–N 2.78 Å", "log10_prefactor": 11.6}, {"step": "CH3CH(CH3)NCHCHNC(CH3)CH3* → CH3CH(CH3)NCHCNC(CH3)CH3* + H*", "times": "2", "rev-vdW-DF2": [-0.22, 0.41, 10.3, 10.8, 11.2], "r²SCAN+rVV10": [-0.22, 0.44, 9.9, 10.6, 11.0], "optB88-vdW": [-0.17, 0.49, 9.4, 10.1, 10.6], "RPBE": [-0.21, 0.43, 10.0, 10.6, 11.0], "bonds_at_the_saddle": "C–H 1.64 Å", "log10_prefactor": 14.4}, {"step": "CH3CH(CH3)NCHCNC(CH3)CH3* → CH3CH(CH3)NCHCNC(CH2)CH3* + H*", "times": "2", "rev-vdW-DF2": [0.05, 0.81, 5.0, 6.2, 7.1], "r²SCAN+rVV10": [0.0, 0.81, 5.0, 6.2, 7.0], "optB88-vdW": [0.2, 0.92, 3.8, 5.2, 6.2], "RPBE": [0.59, 1.24, 0.4, 2.4, 3.9], "bonds_at_the_saddle": "C–H 1.42 Å", "log10_prefactor": 13.3}, {"step": "CH3CH(CH3)NCHCNC(CH2)CH3* → CH3CH(CH3)NCHCNC(CH2)CH2* + H*", "times": "2", "rev-vdW-DF2": [-0.13, 0.54, 8.2, 9.0, 9.5], "r²SCAN+rVV10": [-0.1, 0.6, 7.6, 8.5, 9.1], "optB88-vdW": [-0.12, 0.58, 7.8, 8.6, 9.3], "RPBE": [0.02, 0.66, 6.9, 7.9, 8.7], "bonds_at_the_saddle": "C–H 1.44 Å", "log10_prefactor": 13.7}, {"step": "CH3CH(CH3)NCHCNC(CH2)CH2* → CH3CH(CH2)NCHCNC(CH2)CH2* + H*", "times": "2", "rev-vdW-DF2": [0.15, 0.79, 5.8, 6.9, 7.8], "r²SCAN+rVV10": [0.02, 0.78, 5.9, 7.1, 7.9], "optB88-vdW": [0.26, 0.89, 4.7, 6.1, 7.1], "RPBE": [0.53, 1.08, 2.7, 4.4, 5.6], "bonds_at_the_saddle": "C–H 1.59 Å", "log10_prefactor": 13.9}, {"step": "CH3CH(CH2)NCHCNC(CH2)CH2* → CH3CH(CH)NCHCNC(CH2)CH2* + H*", "times": "2", "rev-vdW-DF2": [-0.18, 0.42, 9.9, 10.5, 11.0], "r²SCAN+rVV10": [-0.12, 0.44, 9.8, 10.4, 10.9], "optB88-vdW": [-0.11, 0.5, 9.1, 9.8, 10.4], "RPBE": [-0.08, 0.5, 9.1, 9.8, 10.4], "bonds_at_the_saddle": "C–H 1.68 Å", "log10_prefactor": 14.3}, {"step": "CH3CH(CH)NCHCNC(CH2)CH2* → CH3CH(C)NCHCNC(CH2)CH2* + H*", "times": "2", "rev-vdW-DF2": [-0.14, 0.58, 8.1, 9.0, 9.6], "r²SCAN+rVV10": [0.04, 0.78, 6.0, 7.2, 8.1], "optB88-vdW": [-0.13, 0.63, 7.6, 8.6, 9.2], "RPBE": [-0.16, 0.59, 8.1, 9.0, 9.6], "bonds_at_the_saddle": "C–H 1.49 Å", "log10_prefactor": 14.1}, {"step": "CH3CH(C)NCHCNC(CH2)CH2* → CH3CH(C)NCHCNC(CH)CH2* + H*", "times": "2", "rev-vdW-DF2": [0.43, 1.08, 3.6, 5.4, 6.6], "r²SCAN+rVV10": [0.51, 1.2, 2.4, 4.3, 5.7], "optB88-vdW": [0.57, 1.23, 2.0, 4.0, 5.5], "RPBE": [0.61, 1.3, 1.3, 3.5, 5.0], "bonds_at_the_saddle": "C–H 1.83 Å", "log10_prefactor": 14.9}, {"step": "CH3CH(C)NCHCNC(CH)CH2* → CH3CH(C)NCHCNCCH2* + CH*", "times": "2", "rev-vdW-DF2": [0.21, 0.43, 8.5, 9.3, 9.8], "r²SCAN+rVV10": [0.34, 0.48, 8.0, 8.9, 9.5], "optB88-vdW": [0.14, 0.44, 8.4, 9.2, 9.8], "RPBE": [0.12, 0.43, 8.5, 9.3, 9.8], "bonds_at_the_saddle": "C–C 1.93 Å", "log10_prefactor": 13.1}, {"step": "CH3CH(C)NCHCNCCH2* → CH3CH(C)NCHCNCCH* + H*", "times": "2", "rev-vdW-DF2": [-0.12, 0.64, 7.6, 8.6, 9.3], "r²SCAN+rVV10": [-0.1, 0.65, 7.5, 8.6, 9.3], "optB88-vdW": [-0.12, 0.66, 7.3, 8.4, 9.2], "RPBE": [-0.18, 0.57, 8.3, 9.2, 9.9], "bonds_at_the_saddle": "C–H 1.65 Å", "log10_prefactor": 14.3}, {"step": "CH3CH(C)NCHCNCCH* → CH3CH(C)NCHCNC* + CH*", "times": "2", "rev-vdW-DF2": [-0.23, 0.86, 3.8, 5.3, 6.4], "r²SCAN+rVV10": [-0.18, 0.9, 3.4, 5.0, 6.1], "optB88-vdW": [-0.17, 0.87, 3.7, 5.2, 6.3], "RPBE": [-0.11, 0.86, 3.8, 5.3, 6.4], "bonds_at_the_saddle": "C–C 2.08 Å", "log10_prefactor": 12.9}, {"step": "CH3CH(C)NCHCNC* → CH3CH(C)NCHC* + CN*", "times": "2", "rev-vdW-DF2": [-0.28, 0.64, 6.8, 8.0, 8.8], "r²SCAN+rVV10": [-0.4, 0.6, 7.3, 8.4, 9.1], "optB88-vdW": [-0.3, 0.61, 7.1, 8.2, 9.0], "RPBE": [-0.54, 0.57, 7.6, 8.6, 9.3], "bonds_at_the_saddle": "N–C 1.89 Å", "log10_prefactor": 13.6}, {"step": "CH3CH(C)NCHC* → CH3C(C)NCHC* + H*", "times": "2", "rev-vdW-DF2": [-0.48, 0.55, 8.9, 9.7, 10.3], "r²SCAN+rVV10": [-0.54, 0.48, 9.6, 10.2, 10.7], "optB88-vdW": [-0.44, 0.62, 8.2, 9.1, 9.7], "RPBE": [-0.44, 0.72, 7.1, 8.2, 8.9], "bonds_at_the_saddle": "C–H 1.52 Å", "log10_prefactor": 14.5}, {"step": "CH3C(C)NCHC* → CH2C(C)NCHC* + H*", "times": "2", "rev-vdW-DF2": [0.56, 1.25, 0.3, 2.3, 3.8], "r²SCAN+rVV10": [0.56, 1.39, -1.2, 1.1, 2.7], "optB88-vdW": [0.71, 1.37, -1.0, 1.3, 2.9], "RPBE": [1.1, 1.68, -4.4, -1.5, 0.5], "bonds_at_the_saddle": "C–H 1.56 Å", "log10_prefactor": 13.3}, {"step": "CH2C(C)NCHC* → CHC(C)NCHC* + H*", "times": "2", "rev-vdW-DF2": [0.08, 0.65, 7.5, 8.5, 9.3], "r²SCAN+rVV10": [0.18, 0.73, 6.7, 7.9, 8.7], "optB88-vdW": [0.12, 0.7, 7.0, 8.1, 8.9], "RPBE": [0.17, 0.75, 6.5, 7.7, 8.6], "bonds_at_the_saddle": "C–H 1.78 Å", "log10_prefactor": 14.3}, {"step": "CHC(C)NCHC* → CCHNCC* + CH*", "times": "2", "rev-vdW-DF2": [-0.17, 0.68, 6.4, 7.6, 8.5], "r²SCAN+rVV10": [-0.18, 0.71, 6.0, 7.3, 8.2], "optB88-vdW": [-0.21, 0.69, 6.3, 7.5, 8.4], "RPBE": [-0.27, 0.69, 6.3, 7.5, 8.4], "bonds_at_the_saddle": "C–C 1.94 Å", "log10_prefactor": 13.6}, {"step": "2 CH* → C2H2*", "times": "3", "rev-vdW-DF2": [-0.32, 0.75, 5.0, 6.5, 7.4], "r²SCAN+rVV10": [-0.52, 0.66, 6.0, 7.3, 8.1], "optB88-vdW": [-0.28, 0.78, 4.6, 6.1, 7.2], "RPBE": [-0.31, 0.78, 4.7, 6.2, 7.2], "bonds_at_the_saddle": "C–C 1.90 Å", "log10_prefactor": 13.0}, {"step": "C2H2* → CHC* + H*", "times": "3", "rev-vdW-DF2": [0.31, 1.13, 2.9, 4.8, 6.1], "r²SCAN+rVV10": [0.29, 1.13, 2.9, 4.8, 6.2], "optB88-vdW": [0.34, 1.17, 2.4, 4.4, 5.8], "RPBE": [0.39, 1.24, 1.7, 3.9, 5.3], "bonds_at_the_saddle": "C–H 1.77 Å", "log10_prefactor": 14.7}, {"step": "CHC* → C2* + H*", "times": "3", "rev-vdW-DF2": [0.51, 1.3, 1.0, 3.1, 4.7], "r²SCAN+rVV10": [0.42, 1.28, 1.2, 3.3, 4.8], "optB88-vdW": [0.53, 1.35, 0.4, 2.6, 4.2], "RPBE": [0.57, 1.35, 0.4, 2.7, 4.3], "bonds_at_the_saddle": "C–H 1.46 Å", "log10_prefactor": 14.5}, {"step": "CN* + H* → HCN*", "times": "4", "rev-vdW-DF2": [-0.07, 1.0, 3.3, 5.2, 6.5], "r²SCAN+rVV10": [0.06, 1.1, 2.3, 4.3, 5.7], "optB88-vdW": [-0.07, 1.02, 3.1, 5.0, 6.3], "RPBE": [-0.09, 1.0, 3.3, 5.2, 6.5], "bonds_at_the_saddle": "C–H 1.66 Å", "log10_prefactor": 13.9}, {"step": "HCN* → HCN(g)", "times": "4", "rev-vdW-DF2": [1.7, 1.7, -0.9, 2.2, 4.3], "r²SCAN+rVV10": [1.92, 1.92, -3.2, 0.3, 2.7], "optB88-vdW": [1.55, 1.55, 0.7, 3.5, 5.4], "RPBE": [0.83, 0.83, 8.3, 9.8, 10.8], "log10_prefactor": 17.1}, {"step": "2 H* → H2*, with no saddle by assumption", "times": "13", "note": "Many starts of H2* fell apart as they relaxed on the learned potential PET-MAD, so the simulation lets it split and rejoin with no saddle, beside any path that has one. DFT didn't test that.", "reaction_energy_eV": {"rev-vdW-DF2": 0.82, "r²SCAN+rVV10": 0.85, "optB88-vdW": 0.79, "RPBE": 0.76}}, {"step": "H2* → H2(g)", "times": "13", "rev-vdW-DF2": [0.26, 0.26, 11.8, 12.2, 12.4], "r²SCAN+rVV10": [0.35, 0.35, 10.9, 11.4, 11.7], "optB88-vdW": [0.2, 0.2, 12.5, 12.7, 12.9], "RPBE": [0.0, 0.0, 13.0, 13.1, 13.1], "log10_prefactor": 14.4}, {"step": "Ni* → Ni(s)", "reaction_energy_eV": {"rev-vdW-DF2": -1.17, "r²SCAN+rVV10": -1.26, "optB88-vdW": -1.11, "RPBE": -1.05}}]}, {"dose": "O2", "sum": "2 CCHNCC* + 25/2 O2(g) + 3 C2* → 12 CO2(g) + H2O(g) + 2 CN*", "steps": [{"step": "CCHNCC* → CCHNC* + C*", "times": "2", "rev-vdW-DF2": [0.31, 1.31, -0.9, 1.5, 3.2], "r²SCAN+rVV10": [0.44, 1.37, -1.5, 1.0, 2.7], "optB88-vdW": [0.34, 1.37, -1.6, 0.9, 2.7], "RPBE": [0.43, 1.43, -2.2, 0.4, 2.3], "bonds_at_the_saddle": "C–C 1.98 Å", "log10_prefactor": 13.0}, {"step": "CCHNC* → CHC* + CN*", "times": "2", "rev-vdW-DF2": [-0.03, 1.13, 2.2, 4.2, 5.7], "r²SCAN+rVV10": [-0.44, 0.94, 4.2, 5.9, 7.1], "optB88-vdW": [0.02, 1.1, 2.6, 4.5, 5.9], "RPBE": [0.2, 1.25, 0.9, 3.2, 4.8], "bonds_at_the_saddle": "C–N 2.03 Å", "log10_prefactor": 14.2}, {"step": "O2(g) → O2*", "times": "25/2", "rev-vdW-DF2": [-1.67, 0.0, 5.2, 5.1, 5.1], "r²SCAN+rVV10": [-1.82, 0.0, 5.2, 5.1, 5.1], "optB88-vdW": [-1.73, 0.0, 5.2, 5.1, 5.1], "RPBE": [-0.91, 0.0, 5.2, 5.1, 5.1]}, {"step": "O2* → 2 O*, with no saddle by assumption", "times": "25/2", "note": "Many starts of O2* fell apart as they relaxed on the learned potential PET-MAD, so the simulation lets it split and rejoin with no saddle, beside any path that has one. DFT didn't test that.", "reaction_energy_eV": {"rev-vdW-DF2": -3.28, "r²SCAN+rVV10": -3.46, "optB88-vdW": -3.27, "RPBE": -3.09}}, {"step": "CHC* + O* → CHCO*", "times": "2", "rev-vdW-DF2": [0.09, 1.81, -5.9, -2.6, -0.2], "r²SCAN+rVV10": [0.19, 1.97, -7.6, -4.0, -1.4], "optB88-vdW": [0.12, 1.82, -6.0, -2.7, -0.3], "RPBE": [-0.1, 1.78, -5.6, -2.3, 0.0], "bonds_at_the_saddle": "C–O 1.85 Å", "log10_prefactor": 13.3}, {"step": "CHCO* → CO* + CH*", "times": "2", "rev-vdW-DF2": [-0.83, 0.31, 10.2, 10.8, 11.2], "r²SCAN+rVV10": [-0.58, 0.49, 8.3, 9.2, 9.8], "optB88-vdW": [-0.88, 0.3, 10.3, 10.9, 11.2], "RPBE": [-0.91, 0.24, 10.9, 11.4, 11.7], "bonds_at_the_saddle": "C–C 1.80 Å", "log10_prefactor": 13.5}, {"step": "C2* + O* → CCO*", "times": "3", "rev-vdW-DF2": [-0.54, 1.76, -5.3, -2.1, 0.2], "r²SCAN+rVV10": [-0.28, 1.91, -7.0, -3.5, -1.0], "optB88-vdW": [-0.6, 1.76, -5.4, -2.1, 0.2], "RPBE": [-1.0, 1.76, -5.4, -2.1, 0.2], "bonds_at_the_saddle": "C–O 1.77 Å", "log10_prefactor": 13.4}, {"step": "CCO* → CO* + C*", "times": "3", "rev-vdW-DF2": [-0.28, 0.92, 3.3, 4.9, 6.0], "r²SCAN+rVV10": [-0.11, 1.04, 2.0, 3.9, 5.1], "optB88-vdW": [-0.22, 0.98, 2.6, 4.3, 5.5], "RPBE": [0.0, 1.12, 1.1, 3.1, 4.5], "bonds_at_the_saddle": "C–C 1.82 Å", "log10_prefactor": 13.0}, {"step": "CH* + O* → HCO*", "times": "2", "rev-vdW-DF2": [0.52, 1.46, -2.2, 0.5, 2.4], "r²SCAN+rVV10": [0.6, 1.5, -2.7, 0.2, 2.1], "optB88-vdW": [0.49, 1.47, -2.3, 0.4, 2.4], "RPBE": [0.38, 1.47, -2.3, 0.5, 2.4], "bonds_at_the_saddle": "C–O 1.78 Å", "log10_prefactor": 13.4}, {"step": "HCO* → CO* + H*", "times": "2", "rev-vdW-DF2": [-1.26, 0.21, 11.3, 11.7, 11.9], "r²SCAN+rVV10": [-1.22, 0.16, 11.8, 12.1, 12.2], "optB88-vdW": [-1.21, 0.25, 10.9, 11.3, 11.6], "RPBE": [-1.31, 0.22, 11.2, 11.6, 11.8], "bonds_at_the_saddle": "C–H 1.17 Å", "log10_prefactor": 13.5}, {"step": "C* + O* → CO*", "times": "5", "rev-vdW-DF2": [-1.17, 1.65, -4.0, -1.0, 1.2], "r²SCAN+rVV10": [-1.05, 1.74, -5.0, -1.8, 0.5], "optB88-vdW": [-1.19, 1.65, -4.0, -1.0, 1.2], "RPBE": [-1.51, 1.6, -3.4, -0.5, 1.6], "bonds_at_the_saddle": "C–O 1.83 Å", "log10_prefactor": 13.6}, {"step": "CO* + O* → CO2*", "times": "12", "rev-vdW-DF2": [1.13, 1.62, -3.8, -0.8, 1.4], "r²SCAN+rVV10": [1.22, 1.52, -2.7, 0.1, 2.1], "optB88-vdW": [1.07, 1.62, -3.7, -0.7, 1.4], "RPBE": [0.49, 1.59, -3.4, -0.5, 1.6], "bonds_at_the_saddle": "O–C 1.59 Å", "log10_prefactor": 13.5}, {"step": "CO2* → CO2(g)", "times": "12", "rev-vdW-DF2": [0.15, 0.15, 12.5, 12.6, 12.7], "r²SCAN+rVV10": [0.22, 0.22, 11.8, 12.0, 12.2], "optB88-vdW": [0.21, 0.21, 11.9, 12.1, 12.3], "RPBE": [-0.08, 0.0, 13.0, 13.1, 13.1], "log10_prefactor": 14.0}, {"step": "H* + O* → OH*", "times": "2", "rev-vdW-DF2": [0.22, 1.25, 1.0, 3.3, 4.9], "r²SCAN+rVV10": [0.03, 1.3, 0.5, 2.9, 4.5], "optB88-vdW": [0.19, 1.28, 0.8, 3.1, 4.7], "RPBE": [0.18, 1.23, 1.3, 3.5, 5.1], "bonds_at_the_saddle": "O–H 1.32 Å", "log10_prefactor": 14.3}, {"step": "2 OH* → H2O* + O*", "rev-vdW-DF2": [0.25, 0.59, 7.3, 8.3, 9.1], "r²SCAN+rVV10": [0.7, 0.83, 4.8, 6.2, 7.3], "optB88-vdW": [0.26, 0.58, 7.4, 8.4, 9.1], "RPBE": [-0.01, 0.44, 8.9, 9.6, 10.2], "bonds_at_the_saddle": "O–H 1.65 Å, H–O 1.02 Å", "log10_prefactor": 13.5}, {"step": "H2O* → H2O(g)", "rev-vdW-DF2": [0.44, 0.44, 10.6, 11.2, 11.6], "r²SCAN+rVV10": [0.59, 0.59, 9.0, 9.9, 10.5], "optB88-vdW": [0.46, 0.46, 10.4, 11.0, 11.5], "RPBE": [0.05, 0.05, 13.0, 13.1, 13.1], "log10_prefactor": 15.1}]}]}, "competing_reactions": {"fastest_steps_of_each_reactant_and_ligand": {"Ni(iPr-dad)2*": [{"step": "Ni(iPr-dad)2* → Ni(CH3CH(CH3)NCHCHNC(CH3)CH3)(iPr-dad)* + H*", "values": "as above"}, {"step": "Ni(iPr-dad)2* + O* → Ni(CH3CH(CH3)NCHCHNC(CH3)CH3)(iPr-dad)* + OH*", "rev-vdW-DF2": [-0.63, 1.01, 3.6, 5.2, 6.3], "r²SCAN+rVV10": [-0.96, 0.95, 4.2, 5.7, 6.7], "optB88-vdW": [-0.54, 1.06, 3.1, 4.8, 5.9], "RPBE": [-0.4, 1.31, 0.4, 2.6, 4.1], "bonds_at_the_saddle": "C–H 1.53 Å, H–O 1.15 Å", "log10_prefactor": 14.0}, {"step": "Ni(iPr-dad)2* → Ni(iPr-dad)* + iPr-dad*", "note": "Its top is the highest of several saddles.", "rev-vdW-DF2": [-0.73, 1.77, -3.8, -0.5, 1.8], "r²SCAN+rVV10": [-0.8, 1.74, -3.4, -0.2, 2.0], "optB88-vdW": [-0.66, 1.66, -2.6, 0.4, 2.6], "RPBE": [-1.09, 1.22, 2.1, 4.3, 5.9], "bonds_at_the_saddle": "Ni–N 2.81 Å", "log10_prefactor": 15.1}, {"step": "Ni(iPr-dad)2* → Ni(iPr-dad)2(g)", "rev-vdW-DF2": [2.99, 2.99, -9.9, -4.3, -0.5], "r²SCAN+rVV10": [3.67, 3.67, -17.2, -10.4, -5.6], "optB88-vdW": [3.04, 3.04, -10.5, -4.8, -0.8], "RPBE": [-1.14, 0.0, 13.0, 13.1, 13.1], "log10_prefactor": 21.9}], "O2*": [{"step": "O2* → 2 O*", "rev-vdW-DF2": [-3.28, 0.04, 12.4, 12.4, 12.5], "r²SCAN+rVV10": [-3.46, 0.01, 12.7, 12.7, 12.7], "optB88-vdW": [-3.27, 0.04, 12.3, 12.4, 12.4], "RPBE": [-3.09, 0.07, 12.0, 12.1, 12.2], "bonds_at_the_saddle": "O–O 1.51 Å", "log10_prefactor": 12.7}, {"step": "O2* → O2(g)", "rev-vdW-DF2": [1.67, 1.67, -0.8, 2.2, 4.2], "r²SCAN+rVV10": [1.82, 1.82, -2.5, 0.8, 3.1], "optB88-vdW": [1.73, 1.73, -1.4, 1.7, 3.8], "RPBE": [0.91, 0.91, 7.3, 8.9, 10.0], "log10_prefactor": 16.9}], "iPr-dad*": [{"step": "iPr-dad* → 2 CH3CH(CH3)NCH*", "rev-vdW-DF2": [-0.11, 0.45, 8.7, 9.5, 10.1], "r²SCAN+rVV10": [0.08, 0.59, 7.3, 8.3, 9.1], "optB88-vdW": [-0.09, 0.51, 8.2, 9.1, 9.7], "RPBE": [-0.33, 0.44, 8.9, 9.6, 10.2], "bonds_at_the_saddle": "C–C 1.88 Å", "log10_prefactor": 13.5}, {"step": "iPr-dad* → CH3CH(CH3)NCHCHNC(CH3)CH3* + H*", "rev-vdW-DF2": [-0.17, 0.73, 6.7, 7.8, 8.5], "r²SCAN+rVV10": [-0.09, 0.8, 5.9, 7.2, 8.0], "optB88-vdW": [-0.14, 0.82, 5.7, 7.0, 7.8], "RPBE": [-0.19, 0.98, 4.0, 5.6, 6.7], "bonds_at_the_saddle": "C–H 1.54 Å", "log10_prefactor": 14.2}, {"step": "iPr-dad* + O* → CH3CH(CH3)NCHCHNC(CH3)CH3* + OH*", "rev-vdW-DF2": [0.05, 1.03, 3.9, 5.6, 6.8], "r²SCAN+rVV10": [-0.05, 1.01, 4.1, 5.7, 6.9], "optB88-vdW": [0.05, 1.06, 3.6, 5.3, 6.5], "RPBE": [-0.01, 1.06, 3.6, 5.3, 6.5], "bonds_at_the_saddle": "C–H 1.38 Å, H–O 1.22 Å", "log10_prefactor": 14.6}, {"step": "iPr-dad* → iPr-dad(g)", "rev-vdW-DF2": [2.66, 2.66, -8.1, -3.2, 0.2], "r²SCAN+rVV10": [3.2, 3.2, -13.8, -8.0, -3.9], "optB88-vdW": [2.65, 2.65, -7.9, -3.1, 0.3], "RPBE": [0.09, 0.09, 13.0, 13.1, 13.1], "log10_prefactor": 20.2}]}, "the_precursor_alone": {"about": "One dose and purge of the precursor on the clean face at 400 °C, in rev-vdW-DF2's simulation.", "gases_given_off_less_taken_up_per_nm2": {"H2(g)": 15, "HCN(g)": 1.8, "Ni(iPr-dad)2(g)": -1.1}, "left_on_each_nm2": {"CCHNCC*": 2.8, "CHCC*": 1.6, "C2*": 0.31}, "one_of_its_routes": "Ni(iPr-dad)2(g) → Ni(s) + 2 CCHNCC* + 2 HCN(g) + 2 CHCC* + 13 H2(g)", "steps": [{"step": "Ni(iPr-dad)2(g) → Ni(iPr-dad)2*", "values": "as above"}, {"step": "Ni(iPr-dad)2* → Ni(CH3CH(CH3)NCHCHNC(CH3)CH3)(iPr-dad)* + H*", "values": "as above"}, {"step": "Ni(CH3CH(CH3)NCHCHNC(CH3)CH3)(iPr-dad)* → Ni(iPr-dad)* + CH3CH(CH3)NCHCHNC(CH3)CH3*", "values": "as above"}, {"step": "Ni(iPr-dad)* → Ni(CH3CH(CH3)NCHCHNC(CH3)CH3)* + H*", "values": "as above"}, {"step": "Ni(CH3CH(CH3)NCHCHNC(CH3)CH3)* → Ni* + CH3CH(CH3)NCHCHNC(CH3)CH3*", "values": "as above"}, {"step": "CH3CH(CH3)NCHCHNC(CH3)CH3* → CH3CH(CH3)NCHCNC(CH3)CH3* + H*", "times": "2", "values": "as above"}, {"step": "CH3CH(CH3)NCHCNC(CH3)CH3* → CH3CH(CH3)NCHCNC(CH2)CH3* + H*", "times": "2", "values": "as above"}, {"step": "CH3CH(CH3)NCHCNC(CH2)CH3* → CH3CH(CH3)NCHCNC(CH2)CH2* + H*", "times": "2", "values": "as above"}, {"step": "CH3CH(CH3)NCHCNC(CH2)CH2* → CH3CH(CH2)NCHCNC(CH2)CH2* + H*", "times": "2", "values": "as above"}, {"step": "CH3CH(CH2)NCHCNC(CH2)CH2* → CH3CH(CH)NCHCNC(CH2)CH2* + H*", "times": "2", "values": "as above"}, {"step": "CH3CH(CH)NCHCNC(CH2)CH2* → CH3CH(C)NCHCNC(CH2)CH2* + H*", "times": "2", "values": "as above"}, {"step": "CH3CH(C)NCHCNC(CH2)CH2* → CH3CH(C)NCHCNC(CH)CH2* + H*", "times": "2", "values": "as above"}, {"step": "CH3CH(C)NCHCNC(CH)CH2* → CH3CH(C)NCHCNCCH2* + CH*", "times": "2", "values": "as above"}, {"step": "CH3CH(C)NCHCNCCH2* → CH3CH(C)NCHCNCCH* + H*", "times": "2", "values": "as above"}, {"step": "CH3CH(C)NCHCNCCH* → CH3CH(C)NCHCNC* + CH*", "times": "2", "values": "as above"}, {"step": "CH3CH(C)NCHCNC* → CH3CH(C)NCHC* + CN*", "times": "2", "values": "as above"}, {"step": "CH3CH(C)NCHC* → CH3C(C)NCHC* + H*", "times": "2", "values": "as above"}, {"step": "CH3C(C)NCHC* → CH2C(C)NCHC* + H*", "times": "2", "values": "as above"}, {"step": "CH2C(C)NCHC* → CHC(C)NCHC* + H*", "times": "2", "values": "as above"}, {"step": "CHC(C)NCHC* → CCHNCC* + CH*", "times": "2", "values": "as above"}, {"step": "2 CH* → C2H2*", "times": "2", "values": "as above"}, {"step": "C2H2* → CHC* + H*", "times": "2", "values": "as above"}, {"step": "CHC* → C2* + H*", "times": "2", "values": "as above"}, {"step": "CN* + H* → HCN*", "times": "2", "values": "as above"}, {"step": "HCN* → HCN(g)", "times": "2", "values": "as above"}, {"step": "C2* + CH* → CHCC*", "times": "2", "rev-vdW-DF2": [-0.22, 0.92, 3.3, 5.0, 6.2], "r²SCAN+rVV10": [-0.19, 1.01, 2.4, 4.3, 5.6], "optB88-vdW": [-0.23, 0.95, 3.0, 4.8, 6.0], "RPBE": [-0.25, 0.96, 2.9, 4.7, 5.9], "bonds_at_the_saddle": "C–C 1.94 Å", "log10_prefactor": 13.1}, {"step": "2 H* → H2*, with no saddle by assumption", "times": "13", "values": "as above"}, {"step": "H2* → H2(g)", "times": "13", "values": "as above"}, {"step": "Ni* → Ni(s)", "values": "as above"}]}, "by_thermodynamics": {"about": "Each reactant's most favourable overall reaction by itself or with the film, whatever its rate, among the calculated solids and this network's gases, by rev-vdW-DF2's free energy at 300 °C.", "Ni(iPr-dad)2": {"reaction": "Ni(iPr-dad)2(g) → Ni(s) + 8 C(s) + 2 N2(g) + 8 CH4(g)", "electronic energy, and free energy at 200, 300 and 400 °C with each gas at 1 bar, in eV": {"rev-vdW-DF2": [-4.5, -11.27, -12.51, -13.73], "r²SCAN+rVV10": [-4.63, -11.39, -12.64, -13.86], "optB88-vdW": [-4.61, -11.37, -12.62, -13.84], "RPBE": [-6.03, -12.8, -14.04, -15.27]}, "agreement": "The functionals agree on the sign at 300 °C, where they differ by up to 1.53 eV, or 12% of its mean size."}, "O2": {"reaction": "2 Ni(s) + O2(g) → 2 NiO(s)", "electronic energy, and free energy at 200, 300 and 400 °C with each gas at 1 bar, in eV": {"rev-vdW-DF2": [-2.99, -2.14, -1.96, -1.79], "r²SCAN+rVV10": [-5.02, -4.16, -3.99, -3.82], "optB88-vdW": [-3.4, -2.54, -2.37, -2.2], "RPBE": [-2.08, -1.22, -1.05, -0.88]}, "agreement": "The functionals agree on the sign at 300 °C, where they differ by up to 2.94 eV, or 126% of its mean size."}}, "decomposition_in_the_gas": {"method": "Single points in Gaussian bases in our DFT code, on PBE0-D3(BJ) structures, for the single steps that a search with the learned potential OrbMol-v2 found likeliest. Saddles have transition-state theory's rates, and bonds that break without one a ceiling, from rejoining at every collision. The rates are for 10 Pa of the vapour in 100 Pa of N2, and are forward ones alone, so less is lost where the products rejoin. Surfaces, chains and routes of several steps aren't counted, and can be far faster. Against 5 measured rates of silanes' and aluminium alkyls' eliminations at high pressure, the rates were off by a mean factor of 18.1 in ωB97M-V, 19.8 in PBE0-D3(BJ) and 86.0 in r²SCAN-D4. As free-energy barriers, in ωB97M-V, 8 differences between them of over 0.2 eV (0.68 on average) were 29% off, and 100% had the right sign. So ωB97M-V missed our pass mark (tenfold, with differences under 50% off and 85% right in sign). No transition metal's rate was checked, nor the slowing at low pressure. These rates aren't in the simulation.", "Ni(iPr-dad)2": {"fastest_at_400_°C": "Ni(iPr-dad)2 → Ni(iPr-dad) + iPr-dad", "doubts": ["Some of these results are doubtful; see the notes after them."], "log10 of a ceiling on the calculated channels' forward rate per second at 200, 300 and 400 °C": {"ωB97M-V": [-4.8, -0.2, 3.0], "PBE0-D3(BJ)": [-4.6, -0.4, 2.6], "r²SCAN-D4": [-3.1, 0.8, 3.5], "ωB97M(2)": [-3.0, 1.3, 4.3]}, "notes_on_the_results": {"doubts": ["The fastest channel, Ni(iPr-dad)2 → Ni(iPr-dad) + iPr-dad, needs a change of spin, so its real rate may be lower by many powers of ten."]}}, "O2": {"fastest_at_400_°C": "O2 → 2 O", "log10 of a ceiling on the calculated channels' forward rate per second at 200, 300 and 400 °C": {"ωB97M-V": [-48.3, -38.7, -32.0], "PBE0-D3(BJ)": [-49.1, -39.4, -32.5], "r²SCAN-D4": [-51.4, -41.2, -34.1], "ωB97M(2)": [-47.9, -38.4, -31.7], "CCSD(T)": [-45.8, -36.6, -30.2]}}}}, "simulated_growth": {"about": "Simulated every 25 °C. Growth is the metal's atoms a nm² in the last cycle, and counts from 0.15. It's unlimited, as in chemical vapour deposition, if it's over 30 or if a dose of the precursor by itself still deposits over a quarter as much after 200 to 1,900 s of it, on the shared steps, which lack any traps or routes that this cycle's add. That deposit may then still be changing, by tenfold or more. What one reactant deposits otherwise is named at about that share, and etching is a net loss of the metal. Such rates assume an endless supply of gas. Self-limited growth needn't be saturated, since the cycle may clear the residues that stop a reactant by itself. A window is where growth is self-limited, the metal's share of the deposit is within 9 at.% of the film's, the precursor doesn't go on depositing with its residues, and no foreign solid is named. One is named only if it's favoured at the end of every dose (in unlimited growth, of the precursor's), among the elements and the incomplete set of compounds, nearly all binary, that were calculated. The face also has to hold over one atom a nm² of each of its foreign elements, even if only in whole ligands, so a solid may be favoured within a window too. Of several, the one that gains most for each of its atoms is named, though another may be more stable. Where the cycles swing, and no solid passes that test in all of them, one that passes it in over half of them is named. All four functionals put every checked deposition from a halide, a carbonyl or RuO4 too far uphill, by about half of its enthalpy's mean size, so a lack of growth, or etching, may be false even where they agree.", "doubt": "With O2 or O3 alone, all 12 checked published processes of Co, Cu, Ni and W gave oxides, which can't grow in these cycles, so the growth of metallic Ni is probably false. With no Hubbard U, rev-vdW-DF2 forms NiO from its elements with a static energy of -1.50 eV, 40% less in size than r²SCAN+rVV10's -2.51, so it may miss an oxide. The precursor's carbon has no sink in the model's main runs, so any that stays shuts the face, and limits the growth by assumption. A lack of deposition by the precursor alone, or a window's upper end, is therefore no sign that it's stable. In the other limit, if its carbon can also become graphite with no barrier, which may be too easy, the precursor alone first goes on depositing at 200 °C in rev-vdW-DF2. Only bare C atoms and chains become graphite, so any other fragments can jam the face, and delay that by over 100 K. NiO leaves as fast as its vapour pressure in the model allows at 550 to 650 °C in RPBE. That rate is an upper bound, and the pressure can be several powers of ten off, so any etching, onset or end of growth there is unsure. Near or below the simulated amounts of O*, DFT's layers rebuild the face or react, so their saturation is unsure, and a real face may go on reacting. Whether rev-vdW-DF2 has a window rests on which adsorbates are assumed to crowd each other.", "rev-vdW-DF2": {"outcomes": {"50 to 75 °C": "no growth of Ni, with solid NiO favoured", "100 to 175 °C": "no growth of Ni, with solid C favoured", "200 °C": "no growth of Ni, with solid NiO favoured", "225 °C": "self-limited growth, with solid C favoured", "250 to 650 °C": "self-limited growth"}, "°C": [100, 150, 200, 250, 300, 350, 400], "Ni in a cycle": [0, 0, 0, 1.1, 1.2, 1.3, 1.7], "Ni from the precursor alone, with no sink for its carbon": [0.0089, 0, 0, 0, 0, 0, 0], "Ni from the precursor alone, if its residues can form solids, and its carbon graphite, with no barrier": [0.0089, 0, 0.21, 1.9, 13, 130, 950], "C left in broken ligands by its first dose": [8.4, 13, 18, 17, 17, 17, 16], "at_200_°C_where_the_cycles_give_no_growth": {"left_on_each_nm2": {"O*": 9.5, "NiO(iPr-dad)*": 1.6, "CN*": 0.17}, "most_limiting_step": "The face is still slowly filling with C and N, of which the doses remove less than they bring."}}, "r²SCAN+rVV10": {"outcomes": {"50 to 200 °C": "no growth of Ni, with solid NiO favoured", "225 °C": "self-limited growth, with solid NiO favoured", "250 to 650 °C": "self-limited growth"}, "°C": [100, 150, 200, 250, 300, 350, 400], "Ni in a cycle": [0, 0, 0, 1.5, 1.4, 1.4, 1.5], "Ni from the precursor alone, with no sink for its carbon": [0, 0.013, 0, 0, 0, 0, 0], "Ni from the precursor alone, if its residues can form solids, and its carbon graphite, with no barrier": [0, 0.02, 0.08, 1.8, 4.5, 33, 230], "C left in broken ligands by its first dose": [8.3, 8.6, 14, 18, 18, 17, 16], "at_200_°C_where_the_cycles_give_no_growth": {"left_on_each_nm2": {"O*": 12, "CN*": 2.9, "NiO(iPr-dad)*": 0.8}, "most_limiting_step": "The face is still slowly filling with C and N, of which the doses remove less than they bring."}}, "optB88-vdW": {"outcomes": {"50 to 150 °C": "no growth of Ni, with solid NiO favoured", "175 to 200 °C": "no growth of Ni, with solid C favoured", "225 °C": "no growth of Ni, with solid NiO favoured", "250 to 650 °C": "self-limited growth"}, "°C": [100, 150, 200, 250, 300, 350, 400], "Ni in a cycle": [0, 0, 0, 1.0, 1.2, 1.3, 1.6], "Ni from the precursor alone, with no sink for its carbon": [0, 0, 0, 0, 0, 0, 0], "Ni from the precursor alone, if its residues can form solids, and its carbon graphite, with no barrier": [0, 0, 0.044, 1.1, 4.4, 41, 320], "C left in broken ligands by its first dose": [9.2, 18, 18, 18, 18, 17, 17], "at_225_°C_where_the_cycles_give_no_growth": {"left_on_each_nm2": {"O*": 9.5, "NiO(iPr-dad)*": 1.6, "CN*": 0.13}, "most_limiting_step": "The face is still slowly filling with C and N, of which the doses remove less than they bring."}}, "RPBE": {"outcomes": {"50 to 200 °C": "no growth of Ni, with solid NiO favoured", "225 to 575 °C": "no growth of Ni", "600 to 650 °C": "etching"}, "°C": [100, 150, 200, 250, 300, 350, 400], "Ni in a cycle": [0, 0, 0, 0, 0, 0, 0], "Ni from the precursor alone, with no sink for its carbon": [0, 0, 0, 0, 0, 0, 0], "Ni from the precursor alone, if its residues can form solids, and its carbon graphite, with no barrier": [0, 0, 0, 0, 0, 0, 0], "C left in broken ligands by its first dose": [0, 0, 0, 0, 0, 0, 0], "at_400_°C_where_the_cycles_give_no_growth": {"left_on_each_nm2": {"O*": 5.8}}}, "rev-vdW-DF2, if every adsorbate crowds every other": {"50 to 75 °C": "no growth of Ni", "100 °C": "no growth of Ni, with solid NiO favoured", "125 to 300 °C": "no growth of Ni, with solid C favoured", "325 to 350 °C": "no growth of Ni, with solid NiO favoured", "375 to 425 °C": "self-limited growth, with solid C favoured", "450 to 650 °C": "no growth of Ni"}}, "one_simulated_cycle": {"about": "Cycle 5 of rev-vdW-DF2's simulation at 325 °C, on each nm². Only the largest amounts are given.", "doses": [{"dose": "Ni(iPr-dad)2", "gases_given_off_less_taken_up": {"H2(g)": 12, "HCN(g)": 4.7, "H2O(g)": 2.9, "Ni(iPr-dad)2(g)": -1.2, "CO2(g)": 0.81, "CO(g)": 0.57, "CH3CN(g)": 0.16}, "left_after_its_purge": {"O*": 4.4, "CCHNCC*": 3.2, "CHCC*": 0.89, "C2*": 0.39, "CCHNC*": 0.064}}, {"dose": "O2", "gases_given_off_less_taken_up": {"O2(g)": -17, "CO2(g)": 13, "H2O(g)": 2.0, "H2(g)": 0.019, "HCN(g)": 0.007}, "left_after_its_purge": {"O*": 9.4, "CN*": 3.2}}]}, "simulated_window_up_to_400_°C": {"rev-vdW-DF2": "250 to 400 °C", "r²SCAN+rVV10": "250 to 400 °C", "optB88-vdW": "250 to 400 °C", "RPBE": "none", "agreement": "The functionals disagree on whether there is one.", "rev-vdW-DF2, if every adsorbate crowds every other": "none", "rev-vdW-DF2, if the steps whose tops weren't found have no barrier": "250 to 400 °C", "what the precursor's own deposition leaves of each window if its carbon can also become graphite with no barrier": {"rev-vdW-DF2": "none", "r²SCAN+rVV10": "none", "optB88-vdW": "none"}, "caveat": "Within rev-vdW-DF2's window, a long dose of the precursor by itself favours solid C. It might go on decomposing on that solid, which the model can't show, so a real window may end far lower.", "solids_within_a_cycle": "At 325 °C rev-vdW-DF2 favours solid C after Ni(iPr-dad)2, by 0.90 eV an atom; and NiO after O2, by 0.39 eV an atom. The model keeps such atoms on top, for another dose to remove, so a real film may be less pure, or that solid.", "self-limited growth, without the window's other conditions": {"rev-vdW-DF2": "225 to 400 °C", "r²SCAN+rVV10": "225 to 400 °C", "optB88-vdW": "250 to 400 °C", "RPBE": "none"}}}